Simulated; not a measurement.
{"material": "YRh₅ on Ge(110)", "family": "metallic compounds on silicon and germanium", "design": {"semiconductor": "Ge", "face": "(110)", "contact": "YRh5"}, "name": "YRh₅ on Ge(110)", "semiconductor": "Ge", "semiconductor_face": "(110)", "contact": "YRh5", "contact_structure": "relaxed from COD 1523668", "contact_space_group": "P6/mmm", "spin": "none, so any magnetic order is left out", "terminating_element": null, "segregated_element": null, "method": "Periodic cells of alternating semiconductor and contact, each with two interfaces and its own orientation of the contact, which takes the strain. The learned potential PET-MAD chose each cell's endings and arrangement. Our DFT code then relaxed all but the semiconductor's middle in r²SCAN (PAW, 480 eV). A barrier joins r²SCAN's Fermi level to the bulk's HSE06 band edges through the electrostatic potential in that middle, with spin–orbit coupling in the valence edge. It and the interface energy are means of the cell's two interfaces. The interface energy is against the bulk semiconductor and the strained contact, whose strain energy is the learned potential's, at the chemical potentials given, which are in the middle of any range that is left free, and against the pure element for any added atoms. That with no reservoir has each cell at the potentials that favour it least, of those that the two crystals allow. A relaxation has settled once its forces are under 0.12 eV/Å and the next step promises under 0.03 eV, or once they are under 0.35 eV/Å and two steps have gained under 0.03 eV.", "check_against_measurements": {"summary": "This method failed its comparison with measurements on such contacts. Against published barriers of 12 compound contacts on Si and Ge, half of them sputtered nitrides and most with one reading, it was 0.30 eV off (root mean square). The difference between two contacts was 0.36 eV off, which is worse than the 0.26 eV of predicting none, and had the right sign in only 7 of 18 pairs that differ by 0.2 eV or more. Three of the nitrides, including the worst miss, had an amorphous layer at the interface, which the calculation lacks, but it fails without them too. SiGe and interface energies are unchecked. So these values are this method's, and aren't known to be a real contact's.", "properties": {}}, "known_limit": "In the comparison with measurements, six of the seven contacts on Ge whose electron barriers were calculated under 0.35 eV measure 0.49 to 0.60 eV. So a low calculated electron barrier on Ge, or a high one for holes, is probably not a real contact's.", "notes": ["every interface is clean and at 0 K; the search lets the outer 3 to 4 Å of each crystal mix, which for a reactive metal can take up most or all of the contact, as that may be only 11 Å thick", "the search is short and can miss the lowest arrangement, and the barriers have no image lowering or band bending", "the k-mesh is shifted to leave out the zone's centre, so states at a band's very edge aren't sampled; a negative barrier means that the Fermi level lies in the band, and its size is rough", "VASP supplied the band edges' small steps from the k-mesh to the true extrema, and the spin–orbit shift"], "caution": "Some of these results are doubtful; see the notes after them.", "electron_barrier_eV": 0.53, "hole_barrier_eV": 0.13, "hse06_band_gap_eV": 0.65, "interface_energy_J_per_m2": -1.35, "interface_energy_with_no_reservoir_J_per_m2": -1.08, "values_are": "means over the cells", "cells_without_a_result": 0, "barrier_standard_error_eV": 0.11, "barrier_standard_error_is": "from the difference between a cell's two interfaces", "chemical_potentials_against_the_elements_eV": {"Ge": 0.0, "Y": -0.98, "Rh": -0.2}, "cells": [{"contact_face": "(11-21)", "contact_strains_percent": [4.7, -3.3], "area_angstrom2": 91.1, "formula": "Ge120Rh59Y15", "electron_barrier_eV": 0.52, "hole_barrier_eV": 0.14, "interface_energy_J_per_m2": -1.44, "rough_electron_barriers_at_the_semiconductors_upper_and_lower_faces_from_the_field_in_its_middle_eV": [0.29, 0.74], "k_mesh": [4, 2, 1], "largest_force_eV_per_angstrom": 0.067, "relaxation_settled": true, "thickest_mixed_layer_angstrom": 5.7, "contact_atoms": 74, "contact_atoms_over_3.6_angstrom_from_the_semiconductors": 24, "structure_from_the_learned_potential": {"lattice_angstrom": [[4.013, 5.676, 0.0], [-12.04, 5.676, 0.0], [-4.246, 1.413, 41.787]], "species": ["Y", "Y", "Rh", "Rh", "Rh", "Rh", "Rh", "Rh", "Rh", "Rh", "Ge", "Rh", "Y", "Ge", "Y", "Ge", "Ge", "Ge", "Rh", "Rh", "Rh", "Rh", "Rh", "Ge", "Ge", "Rh", "Y", "Rh", "Ge", "Ge", "Ge", "Ge", "Rh", "Rh", "Rh", "Ge", "Ge", "Ge", "Ge", "Ge", "Ge", "Ge", "Ge", "Ge", "Ge", "Ge", "Ge", "Ge", "Ge", "Ge", "Ge", "Ge", "Ge", "Ge", "Ge", "Ge", "Ge", "Ge", "Ge", "Ge", "Ge", "Ge", "Ge", "Ge", "Ge", "Ge", "Ge", "Ge", "Ge", "Ge", "Ge", "Ge", "Ge", "Ge", "Ge", "Ge", "Ge", "Ge", "Ge", "Ge", "Ge", "Ge", "Ge", "Ge", "Ge", "Ge", "Ge", "Ge", "Ge", "Ge", "Ge", "Ge", "Ge", "Ge", "Ge", "Ge", "Ge", "Ge", "Ge", "Ge", "Ge", "Ge", "Ge", "Ge", "Ge", "Ge", "Ge", "Ge", "Ge", "Ge", "Ge", "Ge", "Ge", "Ge", "Ge", "Ge", "Ge", "Ge", "Ge", "Ge", "Ge", "Ge", "Ge", "Ge", "Ge", "Ge", "Ge", "Ge", "Y", "Ge", "Ge", "Ge", "Rh", "Ge", "Rh", "Ge", "Ge", "Rh", "Y", "Ge", "Ge", "Ge", "Rh", "Ge", "Rh", "Y", "Rh", "Rh", "Ge", "Rh", "Rh", "Ge", "Ge", "Ge", "Y", "Rh", "Ge", "Ge", "Rh", "Rh", "Rh", "Rh", "Rh", "Rh", "Rh", "Rh", "Y", "Y", "Rh", "Rh", "Rh", "Rh", "Y", "Y", "Rh", "Rh", "Rh", "Rh", "Rh", "Rh", "Rh", "Rh", "Rh", "Rh", "Y", "Y", "Rh", "Rh", "Rh", "Rh", "Rh", "Rh", "Rh", "Rh"], "cartesian_positions_angstrom": [[0.286, 0.749, -17.957], [-6.132, 3.74, -17.864], [-4.152, 6.121, -17.776], [1.967, 3.566, -17.66], [-9.042, 5.181, -17.719], [-7.47, 9.169, -17.855], [-1.51, 6.449, -17.681], [-3.282, 2.41, -17.494], [-0.774, 3.572, -17.61], [-6.808, 6.668, -17.543], [-2.657, 4.592, -16.506], [-9.412, 7.214, -16.188], [1.187, 5.573, -15.85], [0.526, 2.711, -15.726], [-5.548, 8.952, -15.649], [-5.34, 5.935, -15.671], [-0.835, 7.553, -15.66], [-8.442, 9.511, -15.688], [-7.656, 5.571, -15.279], [-1.843, 2.493, -15.13], [-3.18, 6.912, -15.173], [0.304, 0.345, -14.936], [-4.183, 4.035, -14.623], [-6.706, 3.555, -14.543], [-9.641, 5.92, -13.817], [-8.244, 7.954, -13.739], [-1.666, 5.272, -13.415], [0.276, 3.076, -13.328], [-3.538, 1.782, -13.324], [-1.024, 1.067, -13.12], [-6.675, 6.265, -12.99], [-4.208, 7.459, -12.954], [-1.801, 8.133, -12.562], [-8.244, 4.329, -12.597], [-8.491, 10.285, -12.233], [1.086, 5.011, -12.174], [-4.194, 4.228, -12.092], [-6.448, 8.927, -11.981], [-9.812, 8.263, -11.908], [-1.739, 3.018, -11.604], [-1.987, 7.182, -10.304], [-8.07, 5.437, -10.289], [3.954, 5.606, -10.079], [-4.076, 5.794, -10.098], [-6.196, 7.143, -10.098], [0.067, 5.778, -10.022], [-10.014, 6.912, -9.905], [-1.931, 1.495, -9.724], [-2.005, 8.467, -8.119], [-8.017, 4.236, -8.097], [-4.065, 4.322, -8.073], [0.051, 4.282, -8.046], [-8.016, 9.92, -8.033], [-6.028, 8.488, -8.036], [-10.007, 8.486, -8.028], [-2.014, 2.984, -7.878], [-6.02, 7.095, -6.02], [-2.007, 7.095, -6.02], [-10.033, 7.095, -6.02], [-2.007, 1.419, -6.02], [-8.027, 5.676, -6.02], [-4.013, 5.676, -6.02], [0.0, 0.0, -6.02], [0.0, 5.676, -6.02], [-8.027, 4.257, -4.013], [-4.013, 4.257, -4.013], [-8.027, 9.932, -4.013], [0.0, 4.257, -4.013], [-6.02, 8.514, -4.013], [-6.02, 2.838, -4.013], [2.007, 2.838, -4.013], [-2.007, 2.838, -4.013], [-6.02, 7.095, -2.007], [-2.007, 7.095, -2.007], [-10.033, 7.095, -2.007], [-2.007, 1.419, -2.007], [-8.027, 5.676, -2.007], [-4.013, 5.676, -2.007], [0.0, 0.0, -2.007], [0.0, 5.676, -2.007], [-8.027, 4.257, 0.0], [-4.013, 4.257, 0.0], [-8.027, 9.932, 0.0], [0.0, 4.257, 0.0], [-6.02, 8.514, 0.0], [-6.02, 2.838, 0.0], [2.007, 2.838, 0.0], [-2.007, 2.838, 0.0], [-6.02, 7.095, 2.007], [-2.007, 7.095, 2.007], [-10.033, 7.095, 2.007], [-2.007, 1.419, 2.007], [-8.027, 5.676, 2.007], [-4.013, 5.676, 2.007], [0.0, 0.0, 2.007], [0.0, 5.676, 2.007], [-8.027, 4.257, 4.013], [-4.013, 4.257, 4.013], [-8.027, 9.932, 4.013], [0.0, 4.257, 4.013], [-6.02, 8.514, 4.013], [-6.02, 2.838, 4.013], [2.007, 2.838, 4.013], [-2.007, 2.838, 4.013], [-6.02, 7.095, 6.02], [-2.007, 7.095, 6.02], [-10.033, 7.095, 6.02], [-2.007, 1.419, 6.02], [-8.027, 5.676, 6.02], [-4.013, 5.676, 6.02], [0.0, 0.0, 6.02], [0.0, 5.676, 6.02], [-8.009, 9.965, 8.006], [-6.005, 2.894, 7.951], [-1.99, 2.844, 7.987], [-3.972, 4.291, 8.024], [-0.006, 4.287, 8.066], [-6.072, 8.482, 8.071], [-9.998, 8.49, 8.102], [-8.058, 4.221, 8.044], [-2.232, 1.386, 9.981], [-7.822, 11.216, 10.141], [-9.448, 6.941, 10.108], [-0.311, 5.825, 10.093], [-3.665, 5.54, 10.124], [-2.218, 7.559, 10.193], [-7.022, 7.868, 10.346], [-7.545, 4.181, 10.469], [0.095, 2.873, 10.778], [-5.855, 5.814, 11.155], [2.072, 5.018, 11.553], [-9.442, 4.964, 11.864], [-7.596, 9.552, 12.13], [-2.634, 4.33, 12.069], [-2.526, 1.818, 12.352], [-0.98, 7.64, 12.587], [-9.557, 7.823, 12.588], [-0.335, 5.241, 12.605], [-4.095, 8.057, 12.89], [-7.002, 7.277, 13.266], [-4.773, 4.945, 13.346], [-0.822, 2.998, 13.618], [-8.774, 5.749, 14.104], [-7.241, 10.945, 14.225], [-2.62, 6.045, 14.221], [1.94, 4.653, 14.369], [-5.584, 3.036, 14.738], [1.095, 1.924, 14.697], [-0.278, 6.348, 15.128], [-6.211, 8.907, 14.948], [-2.193, 1.999, 15.371], [-7.864, 3.907, 15.455], [-3.358, 4.126, 15.603], [-8.57, 7.749, 15.581], [-5.88, 6.148, 15.817], [-8.319, 10.259, 16.331], [-0.129, 3.344, 16.337], [-2.798, 7.187, 16.48], [-1.463, 5.25, 17.135], [1.267, 5.407, 17.075], [-10.034, 8.266, 17.461], [-4.731, 8.274, 17.483], [-6.353, 3.824, 17.449], [-0.49, 1.176, 17.386], [-7.33, 8.264, 17.574], [-4.021, 5.249, 17.714], [-9.752, 5.342, 17.538], [-3.864, 2.289, 17.897], [-0.185, 3.449, 18.788], [-6.257, 6.202, 18.685], [-2.455, 4.353, 19.641], [-8.509, 7.174, 19.597], [-3.13, 7.182, 19.912], [-9.116, 9.984, 19.67], [-5.204, 4.175, 19.822], [-11.13, 7.0, 19.583], [-0.127, 5.779, 19.652], [-6.068, 8.526, 19.797], [-1.729, 1.43, 19.627], [-7.836, 4.265, 19.545], [-3.766, 2.385, 20.945], [-9.844, 5.235, 20.867], [-5.966, 3.319, 22.187], [-0.034, 0.418, 21.828], [-6.742, 6.037, 21.783], [-0.758, 3.187, 21.826], [-4.607, 8.971, 21.931], [1.382, 5.92, 21.801], [-3.706, 4.8, 21.907], [-9.82, 7.623, 21.848], [-1.294, 6.044, 21.959], [-7.274, 8.852, 22.019], [-3.437, 7.05, 23.12], [2.705, 4.163, 23.171]]}, "structure_relaxed_in_r2scan": {"lattice_angstrom": [[4.013, 5.676, 0.0], [-12.04, 5.676, 0.0], [-4.225, 1.4, 41.822]], "species": ["Y", "Y", "Rh", "Rh", "Rh", "Rh", "Rh", "Rh", "Rh", "Rh", "Ge", "Rh", "Y", "Ge", "Y", "Ge", "Ge", "Ge", "Rh", "Rh", "Rh", "Rh", "Rh", "Ge", "Ge", "Rh", "Y", "Rh", "Ge", "Ge", "Ge", "Ge", "Rh", "Rh", "Rh", "Ge", "Ge", "Ge", "Ge", "Ge", "Ge", "Ge", "Ge", "Ge", "Ge", "Ge", "Ge", "Ge", "Ge", "Ge", "Ge", "Ge", "Ge", "Ge", "Ge", "Ge", "Ge", "Ge", "Ge", "Ge", "Ge", "Ge", "Ge", "Ge", "Ge", "Ge", "Ge", "Ge", "Ge", "Ge", "Ge", "Ge", "Ge", "Ge", "Ge", "Ge", "Ge", "Ge", "Ge", "Ge", "Ge", "Ge", "Ge", "Ge", "Ge", "Ge", "Ge", "Ge", "Ge", "Ge", "Ge", "Ge", "Ge", "Ge", "Ge", "Ge", "Ge", "Ge", "Ge", "Ge", "Ge", "Ge", "Ge", "Ge", "Ge", "Ge", "Ge", "Ge", "Ge", "Ge", "Ge", "Ge", "Ge", "Ge", "Ge", "Ge", "Ge", "Ge", "Ge", "Ge", "Ge", "Ge", "Ge", "Ge", "Ge", "Ge", "Ge", "Ge", "Y", "Ge", "Ge", "Ge", "Rh", "Ge", "Rh", "Ge", "Ge", "Rh", "Y", "Ge", "Ge", "Ge", "Rh", "Ge", "Rh", "Y", "Rh", "Rh", "Ge", "Rh", "Rh", "Ge", "Ge", "Ge", "Y", "Rh", "Ge", "Ge", "Rh", "Rh", "Rh", "Rh", "Rh", "Rh", "Rh", "Rh", "Y", "Y", "Rh", "Rh", "Rh", "Rh", "Y", "Y", "Rh", "Rh", "Rh", "Rh", "Rh", "Rh", "Rh", "Rh", "Rh", "Rh", "Y", "Y", "Rh", "Rh", "Rh", "Rh", "Rh", "Rh", "Rh", "Rh"], "cartesian_positions_angstrom": [[0.225, 0.744, -17.996], [-6.08, 3.774, -17.92], [-4.143, 6.211, -17.688], [1.948, 3.584, -17.673], [-9.046, 5.172, -17.736], [-7.494, 9.161, -17.901], [-1.484, 6.474, -17.654], [-3.278, 2.424, -17.544], [-0.794, 3.589, -17.645], [-6.773, 6.655, -17.498], [-2.692, 4.597, -16.482], [-9.453, 7.196, -16.202], [1.17, 5.587, -15.838], [0.495, 2.705, -15.777], [-5.555, 8.927, -15.712], [-5.35, 5.916, -15.621], [-0.866, 7.601, -15.666], [-8.447, 9.514, -15.742], [-7.69, 5.529, -15.283], [-1.855, 2.507, -15.181], [-3.19, 6.88, -15.058], [0.236, 0.362, -14.932], [-4.189, 4.027, -14.551], [-6.701, 3.539, -14.557], [-9.695, 5.886, -13.87], [-8.336, 7.95, -13.786], [-1.65, 5.271, -13.296], [0.307, 3.041, -13.381], [-3.54, 1.765, -13.354], [-1.092, 1.079, -13.105], [-6.723, 6.332, -13.035], [-4.253, 7.523, -12.938], [-1.796, 8.139, -12.551], [-8.276, 4.391, -12.57], [-8.427, 10.307, -12.217], [1.126, 4.963, -12.184], [-4.175, 4.155, -12.021], [-6.454, 8.916, -11.928], [-9.791, 8.288, -11.902], [-1.695, 3.009, -11.542], [-1.982, 7.174, -10.293], [-8.048, 5.44, -10.256], [3.977, 5.591, -10.049], [-4.049, 5.772, -10.063], [-6.181, 7.121, -10.066], [0.071, 5.76, -10.028], [-10.003, 6.921, -9.894], [-1.926, 1.458, -9.699], [-2.005, 8.458, -8.106], [-8.011, 4.233, -8.079], [-4.063, 4.297, -8.05], [0.052, 4.275, -8.04], [-8.012, 9.916, -8.008], [-6.02, 8.496, -8.02], [-10.004, 8.491, -8.013], [-2.007, 2.975, -7.873], [-6.02, 7.095, -6.02], [-2.007, 7.095, -6.02], [-10.033, 7.095, -6.02], [-2.007, 1.419, -6.02], [-8.027, 5.676, -6.02], [-4.013, 5.676, -6.02], [0.0, 0.0, -6.02], [0.0, 5.676, -6.02], [-8.027, 4.257, -4.013], [-4.013, 4.257, -4.013], [-8.027, 9.932, -4.013], [0.0, 4.257, -4.013], [-6.02, 8.514, -4.013], [-6.02, 2.838, -4.013], [2.007, 2.838, -4.013], [-2.007, 2.838, -4.013], [-6.02, 7.095, -2.007], [-2.007, 7.095, -2.007], [-10.033, 7.095, -2.007], [-2.007, 1.419, -2.007], [-8.027, 5.676, -2.007], [-4.013, 5.676, -2.007], [0.0, 0.0, -2.007], [0.0, 5.676, -2.007], [-8.027, 4.257, 0.0], [-4.013, 4.257, 0.0], [-8.027, 9.932, 0.0], [0.0, 4.257, 0.0], [-6.02, 8.514, 0.0], [-6.02, 2.838, 0.0], [2.007, 2.838, 0.0], [-2.007, 2.838, 0.0], [-6.02, 7.095, 2.007], [-2.007, 7.095, 2.007], [-10.033, 7.095, 2.007], [-2.007, 1.419, 2.007], [-8.027, 5.676, 2.007], [-4.013, 5.676, 2.007], [0.0, 0.0, 2.007], [0.0, 5.676, 2.007], [-8.027, 4.257, 4.013], [-4.013, 4.257, 4.013], [-8.027, 9.932, 4.013], [0.0, 4.257, 4.013], [-6.02, 8.514, 4.013], [-6.02, 2.838, 4.013], [2.007, 2.838, 4.013], [-2.007, 2.838, 4.013], [-6.02, 7.095, 6.02], [-2.007, 7.095, 6.02], [-10.033, 7.095, 6.02], [-2.007, 1.419, 6.02], [-8.027, 5.676, 6.02], [-4.013, 5.676, 6.02], [0.0, 0.0, 6.02], [0.0, 5.676, 6.02], [-8.042, 9.956, 7.976], [-6.004, 2.886, 7.961], [-2.009, 2.854, 7.966], [-3.979, 4.297, 8.009], [-0.028, 4.292, 8.056], [-6.089, 8.487, 8.058], [-10.007, 8.474, 8.107], [-8.062, 4.208, 8.005], [-2.296, 1.43, 9.965], [-7.894, 11.295, 10.012], [-9.395, 6.846, 10.069], [-0.351, 5.835, 10.078], [-3.689, 5.532, 10.105], [-2.299, 7.58, 10.209], [-7.002, 7.82, 10.341], [-7.598, 4.197, 10.426], [0.131, 2.88, 10.702], [-5.858, 5.762, 11.195], [2.121, 5.163, 11.619], [-9.525, 4.933, 11.852], [-7.758, 9.579, 11.949], [-2.579, 4.345, 12.026], [-2.538, 1.862, 12.34], [-1.02, 7.615, 12.549], [-9.599, 7.74, 12.58], [-0.279, 5.21, 12.56], [-4.125, 8.111, 12.848], [-7.034, 7.545, 13.375], [-4.716, 4.942, 13.332], [-0.734, 2.924, 13.539], [-8.747, 5.754, 14.056], [-7.198, 10.812, 14.111], [-2.57, 6.074, 14.144], [1.961, 4.551, 14.386], [-5.556, 3.038, 14.688], [1.064, 1.807, 14.749], [-0.229, 6.322, 15.095], [-6.08, 8.994, 15.226], [-2.156, 2.013, 15.337], [-7.784, 3.944, 15.431], [-3.277, 4.156, 15.596], [-8.61, 7.684, 15.63], [-5.859, 6.174, 15.786], [-8.256, 10.264, 16.303], [-0.162, 3.327, 16.332], [-2.786, 7.2, 16.425], [-1.445, 5.308, 17.136], [1.261, 5.389, 17.038], [-10.057, 8.269, 17.439], [-4.688, 8.216, 17.535], [-6.362, 3.823, 17.44], [-0.46, 1.151, 17.397], [-7.312, 8.256, 17.566], [-4.021, 5.227, 17.66], [-9.716, 5.333, 17.658], [-3.887, 2.259, 17.876], [-0.198, 3.47, 18.744], [-6.267, 6.191, 18.674], [-2.459, 4.304, 19.629], [-8.496, 7.18, 19.632], [-3.144, 7.132, 19.948], [-9.173, 9.953, 19.748], [-5.167, 4.216, 19.813], [-11.132, 7.116, 19.672], [-0.123, 5.756, 19.67], [-6.058, 8.486, 19.799], [-1.752, 1.405, 19.572], [-7.792, 4.247, 19.618], [-3.807, 2.375, 20.926], [-9.884, 5.206, 20.825], [-5.975, 3.33, 22.164], [-0.038, 0.41, 21.85], [-6.833, 6.034, 21.856], [-0.749, 3.164, 21.836], [-4.64, 8.941, 21.943], [1.374, 5.991, 21.832], [-3.679, 4.774, 21.901], [-9.778, 7.562, 21.924], [-1.296, 6.032, 21.948], [-7.268, 8.862, 22.017], [-3.456, 7.03, 23.104], [2.684, 4.151, 23.109]]}}, {"contact_face": "(10-10)", "contact_strains_percent": [3.6, -1.1], "area_angstrom2": 91.1, "formula": "Ge109Rh74Y18", "electron_barrier_eV": 0.53, "hole_barrier_eV": 0.12, "interface_energy_J_per_m2": -1.26, "depth_of_the_deepest_atom_whose_bonding_differs_from_the_bulks_angstrom": 4.1, "k_mesh": [4, 2, 1], "largest_force_eV_per_angstrom": 0.117, "relaxation_settled": true, "thickest_mixed_layer_angstrom": 5.5, "contact_atoms": 92, "contact_atoms_over_3.6_angstrom_from_the_semiconductors": 45, "structure_from_the_learned_potential": {"lattice_angstrom": [[4.013, 5.676, 0.0], [-12.04, 5.676, 0.0], [-0.987, 3.667, 42.844]], "species": ["Y", "Y", "Y", "Y", "Rh", "Rh", "Rh", "Rh", "Ge", "Ge", "Ge", "Ge", "Ge", "Ge", "Ge", "Ge", "Rh", "Rh", "Rh", "Rh", "Rh", "Rh", "Rh", "Y", "Rh", "Rh", "Ge", "Ge", "Ge", "Ge", "Ge", "Ge", "Ge", "Ge", "Ge", "Ge", "Ge", "Ge", "Ge", "Ge", "Ge", "Ge", "Ge", "Ge", "Ge", "Ge", "Ge", "Ge", "Ge", "Ge", "Ge", "Ge", "Ge", "Ge", "Ge", "Ge", "Ge", "Ge", "Ge", "Ge", "Ge", "Ge", "Ge", "Ge", "Ge", "Ge", "Ge", "Ge", "Ge", "Ge", "Ge", "Ge", "Ge", "Ge", "Ge", "Ge", "Ge", "Ge", "Ge", "Ge", "Ge", "Ge", "Ge", "Ge", "Ge", "Ge", "Ge", "Ge", "Ge", "Ge", "Ge", "Ge", "Ge", "Ge", "Ge", "Ge", "Ge", "Ge", "Ge", "Ge", "Ge", "Ge", "Ge", "Ge", "Ge", "Ge", "Ge", "Ge", "Ge", "Ge", "Ge", "Ge", "Ge", "Ge", "Ge", "Rh", "Ge", "Ge", "Ge", "Rh", "Rh", "Rh", "Y", "Ge", "Ge", "Ge", "Ge", "Ge", "Ge", "Rh", "Rh", "Ge", "Y", "Ge", "Y", "Y", "Y", "Rh", "Rh", "Rh", "Rh", "Rh", "Rh", "Rh", "Rh", "Rh", "Ge", "Rh", "Rh", "Rh", "Rh", "Rh", "Rh", "Y", "Y", "Y", "Y", "Rh", "Rh", "Rh", "Rh", "Rh", "Rh", "Rh", "Rh", "Rh", "Rh", "Rh", "Rh", "Rh", "Rh", "Rh", "Rh", "Rh", "Rh", "Rh", "Rh", "Y", "Y", "Y", "Y", "Rh", "Rh", "Rh", "Rh", "Rh", "Rh", "Rh", "Rh", "Rh", "Rh", "Rh", "Rh", "Rh", "Rh", "Rh", "Rh", "Rh", "Rh", "Rh", "Rh"], "cartesian_positions_angstrom": [[-1.907, 8.49, -15.158], [-7.184, 7.601, -15.129], [-0.142, 0.155, -15.131], [-1.267, 4.416, -15.072], [-2.829, 1.817, -14.683], [2.208, 3.228, -14.636], [-8.414, 4.695, -14.501], [-4.295, 5.646, -14.61], [-4.615, 8.064, -13.883], [1.091, 5.323, -13.684], [-9.653, 6.64, -13.647], [-3.748, 3.574, -13.272], [-6.408, 5.267, -13.25], [-2.66, 6.349, -12.948], [-1.137, 2.171, -12.833], [-8.62, 9.555, -12.548], [-0.487, 6.958, -12.179], [-2.974, 8.802, -12.161], [0.819, 3.448, -12.135], [-11.395, 6.242, -12.022], [-4.913, 6.671, -11.919], [-7.814, 7.269, -11.814], [-1.898, 4.371, -11.685], [-5.693, 9.738, -11.738], [2.015, 5.929, -11.42], [-4.636, 3.946, -11.052], [-9.907, 7.685, -10.626], [-7.144, 5.013, -10.434], [-2.653, 2.385, -10.468], [0.057, 4.994, -10.388], [-1.875, 7.645, -10.241], [-3.42, 5.751, -10.083], [-6.216, 7.225, -9.982], [3.796, 5.531, -9.92], [-10.085, 8.395, -8.156], [-7.98, 4.311, -8.117], [-2.042, 2.824, -8.054], [-0.012, 4.227, -8.041], [-3.948, 4.361, -8.037], [-5.947, 2.914, -7.958], [-5.984, 8.56, -7.974], [-8.084, 9.834, -7.943], [-6.02, 7.095, -6.02], [-2.007, 7.095, -6.02], [-10.033, 7.095, -6.02], [-2.007, 1.419, -6.02], [-8.027, 5.676, -6.02], [-4.013, 5.676, -6.02], [0.0, 0.0, -6.02], [0.0, 5.676, -6.02], [-8.027, 4.257, -4.013], [-4.013, 4.257, -4.013], [-8.027, 9.932, -4.013], [0.0, 4.257, -4.013], [-6.02, 8.514, -4.013], [-6.02, 2.838, -4.013], [2.007, 2.838, -4.013], [-2.007, 2.838, -4.013], [-6.02, 7.095, -2.007], [-2.007, 7.095, -2.007], [-10.033, 7.095, -2.007], [-2.007, 1.419, -2.007], [-8.027, 5.676, -2.007], [-4.013, 5.676, -2.007], [0.0, 0.0, -2.007], [0.0, 5.676, -2.007], [-8.027, 4.257, 0.0], [-4.013, 4.257, 0.0], [-8.027, 9.932, 0.0], [0.0, 4.257, 0.0], [-6.02, 8.514, 0.0], [-6.02, 2.838, 0.0], [2.007, 2.838, 0.0], [-2.007, 2.838, 0.0], [-6.02, 7.095, 2.007], [-2.007, 7.095, 2.007], [-10.033, 7.095, 2.007], [-2.007, 1.419, 2.007], [-8.027, 5.676, 2.007], [-4.013, 5.676, 2.007], [0.0, 0.0, 2.007], [0.0, 5.676, 2.007], [-8.027, 4.257, 4.013], [-4.013, 4.257, 4.013], [-8.027, 9.932, 4.013], [0.0, 4.257, 4.013], [-6.02, 8.514, 4.013], [-6.02, 2.838, 4.013], [2.007, 2.838, 4.013], [-2.007, 2.838, 4.013], [-6.02, 7.095, 6.02], [-2.007, 7.095, 6.02], [-10.033, 7.095, 6.02], [-2.007, 1.419, 6.02], [-8.027, 5.676, 6.02], [-4.013, 5.676, 6.02], [0.0, 0.0, 6.02], [0.0, 5.676, 6.02], [1.983, 2.94, 8.005], [-1.959, 2.882, 8.026], [-7.997, 4.192, 8.007], [-5.993, 8.438, 8.0], [-7.915, 9.926, 8.079], [-4.002, 4.262, 8.086], [-1.976, 8.476, 8.084], [-0.022, 4.416, 8.139], [-10.448, 6.366, 9.362], [-8.197, 5.579, 10.044], [-6.203, 6.966, 9.973], [-1.873, 1.607, 10.143], [-4.183, 5.636, 10.159], [1.258, 3.017, 10.563], [-2.53, 7.452, 10.295], [0.292, 5.581, 10.489], [-7.805, 10.0, 10.626], [0.155, 0.997, 11.426], [-3.486, 2.691, 11.786], [-3.878, 9.162, 11.713], [-6.323, 8.439, 11.975], [2.372, 4.479, 12.138], [-1.247, 6.707, 12.232], [-9.343, 5.489, 12.351], [-0.812, 3.744, 12.589], [-3.529, 5.23, 12.594], [-10.016, 7.853, 12.997], [-1.879, 1.034, 13.062], [-7.519, 10.758, 13.462], [-6.079, 3.069, 13.431], [-7.176, 6.129, 13.551], [-7.827, 8.502, 14.159], [-5.184, 5.088, 14.393], [-1.367, 5.971, 14.687], [-4.717, 8.026, 14.643], [-0.228, 1.883, 14.952], [-3.393, 2.796, 14.933], [1.586, 4.472, 15.121], [-9.472, 6.129, 15.354], [-8.003, 10.956, 15.897], [-2.098, 8.179, 15.821], [-1.015, 3.879, 16.059], [-6.802, 6.756, 16.027], [-3.025, 5.594, 16.443], [-1.799, 1.328, 16.957], [-8.73, 8.511, 16.923], [-7.706, 4.302, 16.974], [-6.276, 9.26, 16.89], [-5.327, 4.855, 16.902], [-0.375, 6.364, 16.961], [0.718, 2.076, 17.232], [-3.613, 3.184, 17.711], [-4.481, 7.482, 17.441], [1.37, 4.565, 17.83], [-9.498, 6.019, 18.02], [-2.127, 7.946, 19.083], [-6.988, 6.87, 19.096], [3.94, 5.265, 19.071], [-1.171, 3.955, 19.139], [-4.033, 5.424, 19.054], [-4.976, 9.442, 19.122], [-9.787, 8.279, 19.255], [0.995, 6.744, 19.171], [-4.633, 7.409, 20.751], [-9.605, 6.013, 20.63], [1.408, 4.62, 20.746], [-3.718, 3.19, 20.508], [-0.49, 6.352, 21.19], [-5.522, 4.91, 21.151], [-6.549, 9.182, 21.148], [0.506, 2.039, 21.115], [-2.951, 5.557, 21.456], [-8.029, 4.186, 21.511], [-9.078, 8.418, 21.684], [-2.002, 1.479, 21.517], [-2.148, 8.139, 22.039], [-7.132, 6.736, 22.064], [3.811, 5.303, 22.006], [-0.98, 3.928, 22.088], [-3.567, 3.206, 23.529], [-4.57, 7.407, 23.583], [-9.599, 5.895, 23.562], [1.435, 4.776, 23.653], [-1.471, 6.089, 23.566], [-6.501, 4.625, 23.548], [-7.436, 8.942, 23.549], [-0.362, 1.809, 23.536], [-2.021, 8.168, 24.99], [-7.129, 6.753, 24.918], [3.981, 5.356, 24.958], [-1.022, 3.905, 24.904], [-1.838, 1.469, 25.721], [-2.804, 5.626, 25.743], [-7.851, 4.233, 25.774], [-8.854, 8.567, 25.683], [-0.298, 6.368, 25.907], [-5.306, 4.989, 25.791], [-6.341, 9.255, 25.816], [0.746, 2.173, 25.822], [-3.69, 3.18, 26.608], [-4.57, 7.445, 26.424], [-9.524, 6.078, 26.576], [1.449, 4.591, 26.701]]}, "structure_relaxed_in_r2scan": {"lattice_angstrom": [[4.013, 5.676, 0.0], [-12.04, 5.676, 0.0], [-1.227, 3.972, 42.868]], "species": ["Y", "Y", "Y", "Y", "Rh", "Rh", "Rh", "Rh", "Ge", "Ge", "Ge", "Ge", "Ge", "Ge", "Ge", "Ge", "Rh", "Rh", "Rh", "Rh", "Rh", "Rh", "Rh", "Y", "Rh", "Rh", "Ge", "Ge", "Ge", "Ge", "Ge", "Ge", "Ge", "Ge", "Ge", "Ge", "Ge", "Ge", "Ge", "Ge", "Ge", "Ge", "Ge", "Ge", "Ge", "Ge", "Ge", "Ge", "Ge", "Ge", "Ge", "Ge", "Ge", "Ge", "Ge", "Ge", "Ge", "Ge", "Ge", "Ge", "Ge", "Ge", "Ge", "Ge", "Ge", "Ge", "Ge", "Ge", "Ge", "Ge", "Ge", "Ge", "Ge", "Ge", "Ge", "Ge", "Ge", "Ge", "Ge", "Ge", "Ge", "Ge", "Ge", "Ge", "Ge", "Ge", "Ge", "Ge", "Ge", "Ge", "Ge", "Ge", "Ge", "Ge", "Ge", "Ge", "Ge", "Ge", "Ge", "Ge", "Ge", "Ge", "Ge", "Ge", "Ge", "Ge", "Ge", "Ge", "Ge", "Ge", "Ge", "Ge", "Ge", "Ge", "Ge", "Rh", "Ge", "Ge", "Ge", "Rh", "Rh", "Rh", "Y", "Ge", "Ge", "Ge", "Ge", "Ge", "Ge", "Rh", "Rh", "Ge", "Y", "Ge", "Y", "Y", "Y", "Rh", "Rh", "Rh", "Rh", "Rh", "Rh", "Rh", "Rh", "Rh", "Ge", "Rh", "Rh", "Rh", "Rh", "Rh", "Rh", "Y", "Y", "Y", "Y", "Rh", "Rh", "Rh", "Rh", "Rh", "Rh", "Rh", "Rh", "Rh", "Rh", "Rh", "Rh", "Rh", "Rh", "Rh", "Rh", "Rh", "Rh", "Rh", "Rh", "Y", "Y", "Y", "Y", "Rh", "Rh", "Rh", "Rh", "Rh", "Rh", "Rh", "Rh", "Rh", "Rh", "Rh", "Rh", "Rh", "Rh", "Rh", "Rh", "Rh", "Rh", "Rh", "Rh"], "cartesian_positions_angstrom": [[-1.69, 8.064, -15.167], [-6.912, 7.324, -15.176], [0.102, -0.027, -15.149], [-1.012, 4.162, -15.156], [-2.555, 1.524, -14.582], [2.56, 2.941, -14.522], [-7.957, 4.488, -14.63], [-3.963, 5.543, -14.645], [-4.421, 7.954, -13.913], [1.358, 4.989, -13.744], [-9.341, 6.248, -13.742], [-3.472, 3.396, -13.412], [-6.002, 4.947, -13.278], [-2.493, 6.225, -12.836], [-0.908, 2.09, -12.803], [-8.441, 9.57, -12.456], [-0.342, 6.841, -11.949], [-2.886, 8.742, -12.074], [1.097, 3.227, -12.05], [-11.138, 6.067, -12.139], [-4.834, 6.59, -11.996], [-8.489, 7.222, -11.622], [-1.636, 4.239, -11.704], [-5.576, 9.526, -11.746], [2.22, 5.85, -11.57], [-4.418, 3.854, -11.294], [-10.318, 7.468, -10.134], [-7.41, 5.054, -10.345], [-2.53, 2.31, -10.492], [0.29, 4.914, -10.42], [-1.844, 7.618, -10.196], [-3.368, 5.646, -10.126], [-6.386, 7.178, -10.181], [3.867, 5.78, -9.85], [-10.056, 8.549, -7.95], [-8.032, 4.232, -8.073], [-2.039, 2.826, -8.073], [-0.027, 4.277, -8.044], [-3.958, 4.371, -8.027], [-5.945, 2.92, -7.944], [-6.026, 8.44, -8.067], [-8.011, 9.892, -7.996], [-6.02, 7.095, -6.02], [-2.007, 7.095, -6.02], [-10.033, 7.095, -6.02], [-2.007, 1.419, -6.02], [-8.027, 5.676, -6.02], [-4.013, 5.676, -6.02], [0.0, 0.0, -6.02], [0.0, 5.676, -6.02], [-8.027, 4.257, -4.013], [-4.013, 4.257, -4.013], [-8.027, 9.932, -4.013], [0.0, 4.257, -4.013], [-6.02, 8.514, -4.013], [-6.02, 2.838, -4.013], [2.007, 2.838, -4.013], [-2.007, 2.838, -4.013], [-6.02, 7.095, -2.007], [-2.007, 7.095, -2.007], [-10.033, 7.095, -2.007], [-2.007, 1.419, -2.007], [-8.027, 5.676, -2.007], [-4.013, 5.676, -2.007], [0.0, 0.0, -2.007], [0.0, 5.676, -2.007], [-8.027, 4.257, 0.0], [-4.013, 4.257, 0.0], [-8.027, 9.932, 0.0], [0.0, 4.257, 0.0], [-6.02, 8.514, 0.0], [-6.02, 2.838, 0.0], [2.007, 2.838, 0.0], [-2.007, 2.838, 0.0], [-6.02, 7.095, 2.007], [-2.007, 7.095, 2.007], [-10.033, 7.095, 2.007], [-2.007, 1.419, 2.007], [-8.027, 5.676, 2.007], [-4.013, 5.676, 2.007], [0.0, 0.0, 2.007], [0.0, 5.676, 2.007], [-8.027, 4.257, 4.013], [-4.013, 4.257, 4.013], [-8.027, 9.932, 4.013], [0.0, 4.257, 4.013], [-6.02, 8.514, 4.013], [-6.02, 2.838, 4.013], [2.007, 2.838, 4.013], [-2.007, 2.838, 4.013], [-6.02, 7.095, 6.02], [-2.007, 7.095, 6.02], [-10.033, 7.095, 6.02], [-2.007, 1.419, 6.02], [-8.027, 5.676, 6.02], [-4.013, 5.676, 6.02], [0.0, 0.0, 6.02], [0.0, 5.676, 6.02], [1.982, 2.93, 7.978], [-1.977, 2.895, 7.996], [-8.017, 4.185, 7.98], [-5.996, 8.414, 8.001], [-7.923, 9.886, 8.04], [-4.012, 4.276, 8.07], [-1.977, 8.496, 8.065], [-0.03, 4.396, 8.113], [-10.51, 6.357, 9.328], [-8.223, 5.586, 9.979], [-6.217, 6.946, 9.962], [-1.966, 1.646, 10.12], [-4.14, 5.698, 10.108], [1.258, 3.034, 10.531], [-2.557, 7.556, 10.282], [0.227, 5.593, 10.421], [-7.846, 10.039, 10.581], [0.076, 1.065, 11.382], [-3.542, 2.774, 11.758], [-3.956, 9.269, 11.675], [-6.364, 8.483, 11.906], [2.29, 4.585, 12.053], [-1.286, 6.788, 12.213], [-9.364, 5.76, 12.336], [-0.839, 3.829, 12.549], [-3.579, 5.272, 12.569], [-10.07, 8.003, 13.01], [-1.894, 1.127, 13.027], [-7.543, 10.843, 13.37], [-6.11, 3.142, 13.392], [-7.175, 6.255, 13.514], [-7.809, 8.616, 14.138], [-5.23, 5.141, 14.374], [-1.373, 6.047, 14.643], [-4.76, 8.089, 14.596], [-0.238, 1.949, 14.884], [-3.433, 2.811, 14.889], [1.564, 4.529, 15.054], [-9.49, 6.194, 15.31], [-8.042, 11.017, 15.813], [-2.137, 8.225, 15.787], [-1.062, 3.938, 15.953], [-6.84, 6.826, 15.977], [-3.035, 5.663, 16.381], [-1.802, 1.395, 16.924], [-8.738, 8.566, 16.861], [-7.691, 4.377, 16.908], [-6.288, 9.329, 16.831], [-5.332, 4.936, 16.899], [-0.386, 6.442, 16.917], [0.721, 2.148, 17.151], [-3.579, 3.269, 17.679], [-4.482, 7.544, 17.394], [1.437, 4.655, 17.721], [-9.472, 6.092, 17.978], [-2.108, 8.138, 19.11], [-6.957, 6.954, 19.118], [3.946, 5.326, 19.068], [-1.057, 4.004, 19.118], [-4.063, 5.516, 19.024], [-5.011, 9.463, 19.057], [-9.858, 8.361, 19.178], [0.937, 6.768, 19.125], [-4.525, 7.497, 20.78], [-9.611, 6.057, 20.545], [1.462, 4.692, 20.743], [-3.583, 3.276, 20.443], [-0.359, 6.521, 21.299], [-5.354, 4.972, 21.237], [-6.381, 9.283, 21.222], [0.68, 2.169, 21.276], [-2.818, 5.635, 21.357], [-7.88, 4.353, 21.368], [-8.882, 8.471, 21.507], [-1.869, 1.539, 21.388], [-2.187, 8.174, 22.057], [-6.969, 6.816, 22.081], [3.899, 5.368, 21.966], [-0.936, 3.999, 22.056], [-3.564, 3.243, 23.471], [-4.551, 7.476, 23.673], [-9.586, 6.036, 23.504], [1.466, 4.792, 23.627], [-1.53, 6.088, 23.586], [-6.511, 4.671, 23.558], [-7.444, 8.994, 23.545], [-0.498, 1.814, 23.56], [-1.986, 8.207, 24.957], [-7.128, 6.786, 24.943], [3.992, 5.399, 24.98], [-1.062, 3.943, 24.915], [-1.814, 1.506, 25.782], [-2.778, 5.706, 25.821], [-7.819, 4.242, 25.79], [-8.848, 8.6, 25.634], [-0.25, 6.417, 25.832], [-5.256, 5.012, 25.748], [-6.293, 9.296, 25.77], [0.762, 2.232, 25.737], [-3.671, 3.192, 26.675], [-4.632, 7.45, 26.598], [-9.542, 6.116, 26.56], [1.457, 4.638, 26.701]]}}], "notes_on_the_results": {"notes": ["at hole barriers under 0.02 eV the Fermi level is inside r²SCAN's own valence band, whose holes may hold the barrier up", "in all of its cells the two crystals have mixed, so the interface isn't abrupt: the barrier there is that of the mixed layer found, and not of the contact's own crystal and face, and the interface energy includes the heat of that reaction, as far as this thin cell and short search let it go", "the search could add or remove atoms at the chemical potentials given, as if from a reservoir, and the interface energy includes what that gained; had the two crystals been their only source, with pure elements left over, the same cells would give −1.08 J/m², or less if those elements reacted in turn"]}, "run_times": ["structure search with the learned potential PET-MAD, 2 runs (194 to 201 atoms): 949 to 1,100 s each on 16 vCPUs (AMD EPYC).", "r²SCAN relaxation in our DFT code, 2 runs (194 to 201 atoms): 215 to 636 s each on 60 vCPUs (Intel Xeon).", "r²SCAN single point in our DFT code (194 atoms): 323 s on 60 vCPUs (AMD EPYC).", "r²SCAN single point in our DFT code (201 atoms): 186 s on 60 vCPUs (AMD EPYC)."]}